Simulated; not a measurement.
{"formula": "SrY2O4", "space_group": "Cmcm", "property": "point defect", "of": {"defect": "interstitial H"}, "method": {"name": "HSE06 supercell at one k-point, with the atoms held where r²SCAN left them after a search in PBEsol, and corrected for its size", "program": "VASP 6.6.1, with our DFT code for the band gap and the permittivities, and pydefect 0.10.1 for the correction", "known_error": "Hydrogen's levels were 0.09 eV from measured ones on average in eight semiconductors, though in wide gaps it came out deep where a shallow state is also seen."}, "notes": ["Charges from +1 to −1 were calculated, in a supercell of 70 atoms whose images lie 10.1 Å apart. There, at one mean-value k-point, away from Γ, VASP relaxed eleven defect structures with PBEsol, and then, with r²SCAN, the best at each charge that the defect held. A relaxation stops, often at its first step in the second functional, once it is predicted to gain under 4 meV more in the first or 8 meV in the second, and that gain is counted. One that runs out of steps may have up to 50 meV left. The size correction (after Kumagai and Oba) uses a static permittivity of 16.2 to 19.2 by axis.", "Only its likeliest places were calculated, so a lower one may have been missed. Only the nearest neighbours are listed, so longer bonds may be left out.", "The remaining notes are on the crystal's structure and ground state.", "The gap in r²SCAN is typically 20 to 30% too narrow, by our tests."], "caution": "Some of these results are doubtful; see the notes after them.", "values": {"host_band_gap_eV": 4.7, "stable_charges": [1, -1], "transition_levels": [{"charges": "+1/-1", "above_valence_band_eV": 4.04, "below_conduction_band_eV": 0.66}]}, "structure": {"cell": {"a": 3.363, "b": 11.15, "c": 11.096}, "sites": [["Sr", "4c", 0, 0.1128, 0.25], ["Y", "8f", 0, 0.3669, 0.0727], ["O", "4a", 0, 0, 0], ["O", "4c", 0, 0.4545, 0.25], ["O", "8f", 0, 0.2645, 0.6087]], "relaxed_in": "r²SCAN", "starting_structure": "a calculated one from the Alexandria database"}, "ground_state": {"method": "r²SCAN", "program": "our DFT code", "energy_above_hull_meV_per_atom": 32, "magnetic_order": "none"}, "notes_on_the_results": {"notes": ["VASP then ran HSE06 on three of the defect's structures and on the perfect cell, with the atoms held. Those are the states that were stable in r²SCAN or might become so, and the hybrid hasn't tested any other charge. The valence-band top is the perfect cell's highest level, moved by r²SCAN's step from its k-point to the true top, and the gap of 4.7 eV is HSE06's by our DFT code.", "As the Fermi level rises through the gap, the defect's charge goes from +1 to −1. (+1/−1) lies 4.04 eV above the valence-band top and 0.66 eV below the conduction-band bottom. It takes more than one electron at once (negative U), and there the charge 0 lies 0.63 eV higher by a hydrogen-like estimate.", "Counting from the valence-band top, the study from r²SCAN's energies, in the same gap, has (+1/−1) at 3.97 eV.", "At a charge of +1, it has 1 O at 1.02 Å. At a charge of −1, it has 2 Y at 1.99 Å, 4 O at 2.26 to 2.36 Å and 2 Sr at 2.40 Å.", "HSE06 often makes so wide a gap too narrow, by a few tenths of an eV or, in the widest, by over 2 eV, so levels may lie further from one edge or both than is given, and one just inside the true gap may be missed.", "The remaining notes are on the crystal's structure and ground state.", "The crystal lies 32 meV per atom above another structure of this formula, a measured one (COD 2002282) in space group Pnma."]}, "run_times": {"this_property": ["Our DFT code, r²SCAN single point (14 atoms, 48 k-points): 9 s on 4 vCPUs (AMD EPYC).", "Our DFT code, HSE06 single point with band energies (14 atoms, 24 k-points, bands at 1 k-point): 30 s on 16 vCPUs (AMD EPYC).", "Our DFT code, r²SCAN single point with band energies (14 atoms, 96 k-points, bands at 4 k-points): 13 s on 4 vCPUs (AMD EPYC).", "Our DFT code, r²SCAN DFPT Γ-point phonons, permittivity and Born charges with their ground state (14 atoms, 48 k-points, further k-points of its own for the field's response): 28 s on 16 vCPUs (AMD EPYC).", "pydefect, finite-size charge corrections, 15 runs: 2 to 4 s each on 4 vCPUs, summing to 41 s.", "Its runs, timed or not, include those on the perfect crystal, and the semilocal search for the defect's structures."]}}